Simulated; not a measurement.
{"formula": "La2Cu4ZnSn", "space_group": "P-3m1", "property": "optical response and colour of a metal", "method": {"name": "r²SCAN", "program": "dft", "known_error": "In our tests on 21 metals, its reflectance near 633 nm missed the measured one by 4 percentage points in the median, but by 19 to 28 in copper, TiN and AuAl₂, and in an earlier test by 38 in VN."}, "notes": ["The spectrum is that of independent particles, without local fields or spin–orbit coupling. The free electrons' damping isn't calculated, but taken as 0.1 eV. The transitions between bands are smeared by 0.1 eV, and their lifetimes, which would smooth peaks and dips, are left out.", "A reflectance is a flat surface's at normal incidence, and the colour is that of its mirror reflection in daylight. They and ε are means over polarisations. The film is free-standing and has that mean ε, and the sunlight is AM1.5G. The sphere is far smaller than the wavelength, and a value for a range is a mean over photon energy.", "r²SCAN puts the filled d bands of Cu too high, so any transitions from them begin too low, in a true metal by some tenths of an eV. r²SCAN misplaces the f levels of La, so the transitions from or to them are unreliable.", "The lowest plasmon is taken as the first energy at which ε₁ rises through zero with an ε₂ under 2, or under 5 if that zero is sharp. The strongest peak of energy loss can lie far higher. Over 8 eV ε₁ often grazes zero, so the plasmon can be many eV wide, and another zero could have counted. Its energy hasn't been tested against measurement."], "values": {"unscreened_plasma_energy_of_free_electrons_eV": 3.93, "least_unscreened_plasma_energy_over_polarisations_eV": 2.67, "polarisation_of_plasmon_and_onset": "across c", "lowest_plasmon_eV": 12.42, "interband_onset_eV": null, "reflectance_percent": {"450 nm": 47, "550 nm": 51, "633 nm": 57, "650 nm": 57}, "permittivity_at_633_nm": {"ε1": -4.7, "ε2": 16}, "interband_ε2": {"0.5 eV": 73, "0.75 eV": 47, "1 eV": 23, "1.25 eV": 17, "1.5 eV": 20, "2 eV": 16, "3 eV": 10, "5 eV": 7.0}, "plasmonic_quality_−ε1/ε2_at_633_nm": 0.28, "colour_CIELAB": {"L*": 77, "a*": 5, "b*": 5, "C*": 8}, "sunlight_absorbed_by_an_opaque_piece_percent": 41, "daylight_through_a_10_nm_film_percent": 34, "width_of_hyperbolic_range_eV": 0.0, "absorption_of_a_small_sphere_in_water_um2_per_um3": {"400 to 700 nm": 21, "700 to 1350 nm": 6.4}, "mean_interband_ε2_from_800_to_2500_nm": 33}, "structure": {"cell": {"a": 4.398, "c": 9.607}, "sites": [["La", "2d", "1/3", "2/3", 0.2459], ["Cu", "2d", "1/3", "2/3", 0.5753], ["Cu", "2d", "1/3", "2/3", 0.9494], ["Zn", "1a", 0, 0, 0], ["Sn", "1b", 0, 0, 0.5]], "relaxed_in": "r²SCAN", "starting_structure": "a calculated one from the Open Quantum Materials Database"}, "ground_state": {"method": "r²SCAN", "program": "dft", "energy_above_hull_meV_per_atom": 95, "magnetic_order": "none"}, "notes_on_the_results": {"notes": ["The free electrons' plasma energy is 3.93 eV (4.4 across c and 2.7 along c). The plasmon is given for light polarised across c, where the crystal conducts best. That polarisation's ε₁ first rises through zero at 3.70 eV, but with an ε₂ of 7.3 that is too damped to count as a plasmon. The lowest zero that is sharp, or has little loss, is the plasmon at 12.42 eV.", "For light polarised across c, the ε₂ of the transitions between bands is already over 1 at 0.3 eV, the lowest energy that is looked at, so no onset is given. A clear window, in which it stays under 1 just above the plasmon, is looked for only where the plasmon lies under 5 eV.", "At 633 nm, depending on the polarisation, it reflects 58% across c and 55% along c, a contrast of 3 points.", "The absorption of a small sphere of it in water has no strong, clear peak between 0.5 and 5 eV, but rises to 68 μm² per μm³ by 5 eV. The sphere's plasmon needs ε₁ near −3.5 and a small ε₂.", "From 2.36 eV to 3.47 eV, ε₁ is negative for one polarisation and positive for another, and that is the widest of several such stretches. But to count as hyperbolic it has to be larger in size than ε₂ in both, and no such range is 0.05 eV wide. Within that stretch it comes nearest at 2.76 eV, where ε is −3.3 + 10i across c and 3.5 + 11i along c."]}, "run_times": {"this_property": ["r²SCAN single point with independent-particle optics (8 atoms, 450 k-points, 134 bands, k·p interpolation between the k-points): 99 s on 4 vCPUs (AMD EPYC)."]}}